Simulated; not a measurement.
{"material": "amorphous SiO₂/largely crystalline HfO₂ with an oxide layer of Mo, at 10.9×10¹⁴ cations/cm²", "family": "thinner and thicker dipole layers between amorphous silica and largely crystalline hafnia", "design": {"dopant": "Mo", "codopant": null, "share": 50, "cations": 12}, "added_cations_1e14_per_cm2": {"Mo": 10.88}, "method": "Learned potentials made this structure. NEP89 quenched the two films, and PET-MAD relaxed them, and then, with every mass set to 25 u, melted the middle of the stack at 5000 K, held it at 3200 K for 4.5 ps, cooled it to 1400 K in 9 ps and then to 100 K, and relaxed it. r²SCAN at 500 eV (PAW, Γ point, dipole correction) then relaxed it for up to 12 steps, towards 0.12 eV/Å. Atoms tagged 0 stayed where the potentials put them, and those tagged 2 moved as one body. The undoped stacks' and crystalline oxides' values were calculated beforehand in the DFT code, with the same PAW files. A threshold shift is the vacuum step of a blank, which is the same stack with a layer of HfO₂, less this stack's. The blank's layer has as many cations as this one. What HSE06 adds to the blank is taken from a blank with eight. No cell was tested for whether bonds still join the silica to the hafnia.", "check_against_measurements": "At this dose the method failed its check. With La, Al and Y, mean shifts from the blank were 0.37 V off, where predicting no shift gives 0.29, though the three came out in the measured order. From the stack with no layer, which wasn't the check's zero, they were 0.20 V off. The measured values were interpolated or scaled from other doses, and the other elements and quantities are unchecked at this one. No measured shift was compared for Mo.", "limits": "There is no silicon channel, gate metal or fixed charge, and the layer was put at the interface by hand. The potentials have no explicit long-range electrostatics. PET-MAD's energies favour large dipoles more than r²SCAN's do, so it probably exaggerates differences between layers. The slab's free faces can set its gap. The melt's height is fixed by an assumed volume for each oxide, which the added thickness mostly repeats.", "note": "This is one small glass. Its step scatters from glass to glass by 0.6 to 1.2 V, depending on the layer, so only the mean of many is a prediction. A state's shares are as the DFT code divides it among the atoms, and another division would give other shares.", "zero_of_the_shifts": "The blank only adds HfO₂ to HfO₂, which should shift nothing, yet its vacuum step lies 0.41 ± 0.05 V from that of the stack with no layer, for an unknown cause. So the zero of these shifts is unsure by about that much, and those from the blank were mostly more negative than the measured ones.", "threshold_shift_of_all_cells_V": {"mean": -0.455, "standard_error": 0.092, "cells": 126, "mean_from_the_stack_with_no_layer": -0.041}, "r2SCAN": {"vacuum_step_hafnia_less_silica_eV": -1.339, "slab_gap_eV": 2.125, "highest_filled_state_shares": {"O": 0.95, "Si": 0.0, "Hf": 0.05, "Mo": 0.0}, "lowest_empty_state_shares": {"O": 0.4, "Si": 0.0, "Hf": 0.01, "Mo": 0.6}, "threshold_shift_V": -0.592, "largest_force_left_eV_per_angstrom": 0.634, "dopants": {"Mo": {"effective_coordination_number": 3.86, "oxygen_bond_angstrom": 1.776, "share_of_its_oxygens_on_Si": 0.1, "share_of_its_oxygens_on_Hf": 0.22}}, "Si_O_Si_bridges": 46, "oxygens_on_one_Si": 4, "O_O_bonds": 0}, "structure_from_the_learned_potentials": {"cell_angstrom": [10.5, 10.5, 33.0], "elements": "O O O Si O Si O Si O O O Si Si O Si O Si O O Si O O O Si Si O O O Si Si O Si O Si O Si O Si O Si O O Si O Si O O O O Si O O O O O O O O O O Si O Si O Si O O O O O Si O O O O O Hf O Hf Hf Hf Hf O O O O Hf O O Hf O O Hf O O Hf O O Hf O O O Hf O O O O Hf O Hf Hf O O O Hf O Hf O Hf O Hf O O Hf O O O O O O O O O O Hf Hf O Hf O Hf O O Hf O O O O O O O O O Mo O O O O Mo Mo O Mo O Mo Mo O O O O O O Mo Mo O O O O O Mo O O O Mo Mo O O O O O O Mo O O", "tags": "000101100101110000010110110111000110101010011011010010101100001101010001111121112211212122222212221121112121221222111212111222212112112122122112111111111111111111111111111111111111111111111111", "positions_angstrom": [[5.747, 2.725, 7.698], [1.735, 3.892, 5.729], [0.318, 4.396, 7.876], [6.27, 3.078, 9.159], [6.294, 5.914, 7.558], [4.798, 3.858, 11.557], [1.786, 3.768, 9.893], [0.259, 4.372, 6.248], [9.318, 0.576, 5.467], [10.166, 5.574, 13.058], [5.131, 6.697, 5.462], [9.013, 0.256, 11.362], [0.778, 4.937, 9.338], [1.933, 1.23, 11.164], [8.843, 1.992, 6.128], [10.344, 5.91, 5.845], [7.461, 5.685, 8.66], [9.013, 8.357, 6.107], [1.593, 8.544, 7.831], [6.421, 9.306, 11.046], [6.5, 4.325, 5.507], [5.872, 9.141, 9.527], [10.315, 10.411, 12.25], [5.953, 2.95, 6.109], [1.759, 8.076, 9.394], [5.877, 7.977, 11.788], [3.918, 0.04, 8.694], [10.029, 4.942, 10.389], [9.935, 4.353, 11.898], [4.374, 8.99, 8.98], [9.634, 3.344, 5.638], [9.035, 6.769, 6.309], [1.346, 0.962, 8.5], [1.918, 2.873, 11.264], [5.751, 2.756, 12.293], [6.416, 5.857, 5.928], [0.995, 9.162, 10.356], [2.049, 9.017, 6.349], [6.727, 1.8, 10.016], [10.226, 0.905, 8.531], [5.244, 5.381, 11.922], [4.352, 7.884, 7.801], [3.193, 3.701, 6.457], [1.356, 6.484, 9.405], [6.41, 6.466, 11.58], [0.735, 9.336, 5.491], [3.281, 8.289, 9.963], [7.534, 6.39, 12.749], [9.304, 1.963, 7.697], [6.569, 1.541, 11.626], [8.743, 6.346, 7.882], [9.842, 10.011, 7.804], [0.598, 3.251, 12.131], [4.4, 3.028, 5.544], [8.048, 9.482, 10.996], [3.531, 5.275, 6.938], [5.024, 3.754, 9.952], [3.28, 3.453, 11.946], [7.236, 1.981, 5.792], [2.794, 10.474, 6.456], [9.833, 9.723, 6.204], [7.792, 6.409, 5.354], [1.282, 10.262, 11.559], [8.073, 1.294, 12.177], [3.943, 6.858, 6.564], [9.663, 0.95, 10.036], [7.516, 4.09, 8.977], [6.686, 4.614, 14.523], [2.828, 7.73, 5.751], [3.059, 2.506, 7.579], [2.815, 0.906, 7.809], [5.785, 0.119, 11.76], [2.241, 0.199, 23.838], [5.789, 2.698, 23.954], [0.638, 2.675, 21.982], [2.772, 4.998, 17.27], [0.562, 5.59, 27.216], [2.425, 5.424, 23.806], [9.542, 3.914, 22.156], [0.554, 1.359, 23.542], [2.312, 8.255, 26.111], [7.56, 5.591, 27.216], [3.255, 9.224, 15.428], [0.662, 6.478, 19.224], [7.562, 6.843, 25.632], [9.295, 0.218, 23.804], [9.311, 8.254, 26.114], [2.714, 7.136, 21.764], [7.559, 4.119, 25.828], [5.808, 3.003, 26.118], [0.56, 9.369, 25.828], [9.309, 4.443, 27.643], [7.562, 0.338, 27.222], [7.559, 1.592, 25.64], [4.146, 5.04, 21.919], [0.561, 0.338, 27.222], [5.815, 9.691, 27.643], [2.311, 4.441, 27.645], [2.357, 3.958, 22.333], [0.022, 3.54, 17.59], [7.563, 9.372, 25.825], [5.737, 8.002, 23.938], [7.505, 6.67, 23.553], [9.43, 2.765, 23.97], [5.806, 1.635, 27.594], [5.9, 0.238, 23.667], [2.309, 6.883, 27.583], [0.599, 6.584, 23.492], [5.81, 6.886, 27.586], [4.059, 5.591, 27.214], [5.709, 3.689, 22.193], [4.057, 4.118, 25.826], [9.309, 9.69, 27.646], [9.312, 1.633, 27.594], [2.108, 9.275, 22.353], [9.331, 7.984, 24.007], [5.989, 9.34, 22.162], [2.308, 1.631, 27.596], [9.307, 9.278, 22.306], [5.808, 4.445, 27.64], [4.039, 1.161, 23.565], [7.705, 2.996, 22.174], [7.666, 0.086, 21.883], [2.308, 3.0, 26.12], [0.56, 6.842, 25.63], [4.061, 6.843, 25.63], [2.313, 9.689, 27.641], [5.608, 1.283, 17.979], [9.313, 6.884, 27.588], [3.949, 2.515, 22.089], [2.285, 8.009, 23.978], [0.56, 1.591, 25.639], [2.266, 2.73, 24.003], [8.181, 0.847, 19.054], [9.309, 3.003, 26.119], [4.139, 6.527, 23.43], [4.058, 1.592, 25.638], [5.813, 8.255, 26.111], [9.144, 5.49, 23.378], [4.063, 0.338, 27.221], [4.065, 9.371, 25.827], [0.402, 7.929, 22.002], [7.636, 1.413, 23.507], [0.561, 4.118, 25.828], [2.068, 8.96, 20.019], [9.398, 9.116, 20.06], [5.301, 4.101, 16.96], [3.611, 6.757, 19.27], [5.907, 5.404, 23.622], [8.629, 5.697, 17.895], [0.705, 5.184, 22.018], [5.718, 9.906, 20.129], [7.444, 8.325, 16.295], [5.111, 7.444, 21.522], [1.417, 4.159, 14.854], [3.92, 5.519, 15.001], [0.368, 0.207, 18.347], [1.898, 5.569, 15.616], [5.521, 5.236, 15.701], [1.855, 6.954, 14.362], [3.46, 4.045, 18.663], [8.591, 6.569, 15.162], [6.33, 0.939, 19.447], [8.528, 5.352, 13.922], [8.774, 1.4, 16.531], [3.343, 2.412, 18.344], [7.427, 9.069, 14.791], [6.852, 5.356, 21.207], [5.972, 2.285, 20.521], [6.203, 6.802, 16.296], [5.63, 6.24, 20.238], [9.36, 10.004, 18.561], [8.456, 3.982, 12.368], [9.085, 8.745, 17.206], [0.621, 1.664, 15.235], [9.139, 3.863, 15.019], [6.488, 9.322, 17.262], [2.13, 7.238, 20.082], [0.542, 5.982, 16.634], [9.518, 4.366, 20.046], [7.637, 8.017, 22.071], [10.051, 5.077, 18.52], [1.973, 8.834, 14.4], [2.36, 4.273, 20.037], [2.239, 9.591, 12.694], [6.509, 7.106, 19.105], [0.521, 10.464, 21.99], [3.992, 9.988, 22.19], [7.059, 6.358, 10.089], [9.932, 2.544, 16.028], [0.543, 9.346, 15.119], [5.066, 4.58, 19.445]]}, "structure_after_r2SCAN": {"cell_angstrom": [10.5, 10.5, 33.0], "elements": "O O O Si O Si O Si O O O Si Si O Si O Si O O Si O O O Si Si O O O Si Si O Si O Si O Si O Si O Si O O Si O Si O O O O Si O O O O O O O O O O Si O Si O Si O O O O O Si O O O O O Hf O Hf Hf Hf Hf O O O O Hf O O Hf O O Hf O O Hf O O Hf O O O Hf O O O O Hf O Hf Hf O O O Hf O Hf O Hf O Hf O O Hf O O O O O O O O O O Hf Hf O Hf O Hf O O Hf O O O O O O O O O Mo O O O O Mo Mo O Mo O Mo Mo O O O O O O Mo Mo O O O O O Mo O O O Mo Mo O O O O O O Mo O O", "tags": "000101100101110000010110110111000110101010011011010010101100001101010001111121112211212122222212221121112121221222111212111222212112112122122112111111111111111111111111111111111111111111111111", "positions_angstrom": [[5.747, 2.725, 7.698], [1.735, 3.892, 5.729], [0.318, 4.396, 7.876], [6.278, 3.072, 9.16], [6.294, 5.914, 7.558], [4.841, 3.854, 11.574], [1.822, 3.772, 9.883], [0.259, 4.372, 6.248], [9.318, 0.576, 5.467], [10.266, 5.527, 13.008], [5.131, 6.697, 5.462], [9.035, 0.252, 11.359], [0.797, 4.928, 9.334], [1.981, 1.223, 11.134], [8.843, 1.992, 6.128], [10.344, 5.91, 5.845], [7.461, 5.685, 8.66], [9.013, 8.357, 6.107], [1.593, 8.544, 7.831], [6.451, 9.285, 11.044], [6.5, 4.325, 5.507], [5.878, 9.124, 9.535], [10.344, 10.414, 12.238], [5.953, 2.95, 6.109], [1.77, 8.069, 9.39], [5.946, 7.957, 11.81], [3.918, 0.04, 8.694], [10.051, 4.903, 10.378], [9.983, 4.302, 11.881], [4.38, 8.99, 8.98], [9.634, 3.344, 5.638], [9.035, 6.769, 6.309], [1.346, 0.962, 8.5], [1.965, 2.867, 11.247], [5.776, 2.736, 12.302], [6.416, 5.857, 5.928], [1.019, 9.161, 10.358], [2.049, 9.017, 6.349], [6.733, 1.791, 10.016], [10.226, 0.905, 8.531], [5.321, 5.361, 11.956], [4.352, 7.884, 7.801], [3.193, 3.701, 6.457], [1.364, 6.479, 9.403], [6.492, 6.446, 11.618], [0.735, 9.336, 5.491], [3.29, 8.284, 9.96], [7.633, 6.387, 12.776], [9.304, 1.963, 7.697], [6.586, 1.523, 11.627], [8.743, 6.346, 7.882], [9.842, 10.011, 7.804], [0.646, 3.204, 12.12], [4.4, 3.028, 5.544], [8.077, 9.476, 10.987], [3.531, 5.275, 6.938], [5.046, 3.753, 9.965], [3.314, 3.459, 11.944], [7.236, 1.981, 5.792], [2.794, 10.474, 6.456], [9.833, 9.723, 6.204], [7.792, 6.409, 5.354], [1.311, 10.268, 11.548], [8.086, 1.273, 12.177], [3.943, 6.858, 6.564], [9.674, 0.955, 10.035], [7.516, 4.09, 8.977], [6.781, 4.667, 14.554], [2.828, 7.73, 5.751], [3.059, 2.506, 7.579], [2.815, 0.906, 7.809], [5.809, 0.096, 11.759], [2.864, 0.762, 24.025], [6.396, 3.268, 24.131], [1.227, 3.239, 22.217], [2.987, 5.034, 17.439], [1.169, 6.154, 27.407], [3.028, 5.984, 23.98], [10.144, 4.479, 22.359], [1.15, 1.898, 23.752], [2.92, 8.818, 26.302], [8.168, 6.154, 27.407], [3.315, 10.092, 15.386], [0.997, 6.901, 19.486], [8.169, 7.407, 25.823], [9.885, 0.779, 23.981], [9.918, 8.818, 26.305], [3.29, 7.762, 22.052], [8.166, 4.683, 26.019], [6.415, 3.567, 26.309], [1.167, 9.933, 26.019], [9.917, 5.006, 27.834], [8.17, 0.902, 27.413], [8.166, 2.156, 25.831], [4.703, 5.608, 22.037], [1.168, 0.901, 27.413], [6.423, 10.255, 27.834], [2.918, 5.004, 27.837], [2.956, 4.482, 22.521], [0.054, 3.964, 17.728], [8.171, 9.935, 26.016], [6.334, 8.556, 24.112], [8.136, 7.268, 23.762], [10.02, 3.328, 24.164], [6.413, 2.199, 27.786], [6.502, 0.788, 23.848], [2.916, 7.447, 27.775], [1.238, 7.152, 23.678], [6.418, 7.45, 27.777], [4.667, 6.154, 27.405], [6.312, 4.273, 22.338], [4.665, 4.681, 26.017], [9.916, 10.253, 27.837], [9.92, 2.197, 27.786], [2.744, 9.854, 22.548], [9.953, 8.566, 24.171], [6.578, 9.893, 22.332], [2.916, 2.194, 27.788], [9.893, 9.852, 22.466], [6.416, 5.009, 27.831], [4.659, 1.737, 23.768], [8.302, 3.586, 22.368], [8.254, 0.668, 22.07], [2.916, 3.564, 26.312], [1.168, 7.406, 25.822], [4.668, 7.407, 25.822], [2.921, 10.252, 27.832], [6.515, 1.749, 18.139], [9.92, 7.448, 27.779], [4.568, 3.087, 22.29], [2.834, 8.61, 24.19], [1.168, 2.154, 25.83], [2.883, 3.28, 24.196], [8.938, 1.494, 19.433], [9.916, 3.566, 26.311], [4.747, 7.09, 23.578], [4.665, 2.155, 25.83], [6.421, 8.818, 26.303], [9.769, 6.078, 23.533], [4.67, 0.902, 27.412], [4.673, 9.934, 26.019], [0.96, 8.439, 22.116], [8.23, 1.991, 23.702], [1.168, 4.681, 26.02], [2.448, 9.394, 20.181], [9.895, 9.67, 20.207], [5.538, 4.17, 17.017], [3.863, 7.134, 19.649], [6.557, 5.983, 23.684], [8.924, 6.265, 18.304], [1.344, 5.784, 22.12], [6.431, 10.479, 20.289], [7.349, 8.613, 16.656], [5.664, 8.005, 21.679], [1.522, 4.678, 15.004], [4.135, 5.762, 15.223], [0.838, 0.309, 18.215], [2.173, 5.905, 15.921], [5.757, 5.354, 15.814], [2.217, 7.448, 14.893], [3.881, 4.252, 18.864], [8.91, 6.45, 15.165], [7.071, 1.541, 19.703], [8.65, 5.32, 13.92], [9.252, 1.446, 16.923], [4.002, 2.586, 18.728], [7.637, 9.051, 15.059], [7.232, 5.852, 21.107], [6.546, 2.928, 20.656], [6.505, 6.858, 16.515], [5.918, 6.766, 20.323], [9.761, 10.489, 18.666], [8.528, 3.923, 12.383], [8.902, 9.208, 17.611], [1.055, 2.134, 15.63], [9.222, 3.765, 15.06], [6.121, 9.636, 17.122], [2.388, 7.707, 20.459], [0.847, 6.363, 16.999], [9.999, 4.793, 20.269], [8.224, 8.571, 22.248], [10.366, 5.558, 18.719], [2.108, 9.294, 14.545], [2.865, 4.467, 20.278], [2.267, 9.627, 12.705], [6.647, 7.684, 19.108], [1.126, 10.998, 22.194], [4.601, 10.579, 22.336], [7.104, 6.347, 10.106], [10.152, 2.788, 16.284], [0.63, 9.792, 15.17], [5.411, 5.097, 19.414]]}, "run_times": ["melt and quench of 2 cells with the learned potential PET-MAD, 64 runs (192 atoms): 2,609 to 7,186 s each on 4 vCPUs (AMD EPYC, Intel Xeon).", "r²SCAN relaxation, 127 runs (192 atoms): 134 to 1,825 s each on 16 vCPUs (AMD EPYC, Intel Xeon).", "HSE06 single point, 4 runs (192 atoms): 673 to 874 s each on 16 vCPUs (AMD EPYC)."]}